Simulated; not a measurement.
{"title": "A matched pair for the selective deposition of Mo: MoCl₅, with HCOOH as the inhibitor, on Mo(110) and on SiO₂", "precursor": "MoCl₅ [molybdenum pentachloride]", "inhibitor": "HCOOH [formic acid]", "co-reactant": "H₂ [hydrogen]", "series": ["Selective deposition: MoCl₅ [molybdenum pentachloride], after each inhibitor, on two surfaces. The first is bare Mo(110), and the second is amorphous SiO₂ with 4.1 OH per nm²"], "method": "Plane-wave PAW DFT, on periodic slabs. Learned potentials quenched any glass and proposed the poses and paths, and r²SCAN+rVV10 refined the lowest, so it gives the structures, bond lengths and charges. The other functionals' energies are single points on those structures, with hybrids only where the slab has a gap. A lower pose or path may exist, and only a few sorts of first reaction were searched. On a layer those were up to three sorts at what is left of the surface, and one attack on the inhibitor.", "known_errors": "Such calculations failed our test of whether they predict a measured selectivity. A kinetic rule, which we fixed beforehand, turned their energies into a call of growth on one surface, on the other, or with no selectivity. It was right for 22 of 50 published cases (44%), where always saying “no selectivity” is right for 25. Of the 25 selective cases it got 6 and had 3 backwards, and it called 9 of the other 25 selective. Where all the functionals agreed it was right for 19 of 38. On 24 further cases it got 11, as does that same guess. This tests the slabs, the energies and that rule together, and says nothing of any one energy's accuracy. The simpler comparisons of rates that are given here weren't tested themselves, and neither they nor the methods' agreement should be read as a forecast of whether or where a film grows. Each surface is one small, ideal patch, which is taken to stay as it is. A rate is that of the most reactive site that was found, however scarce, so a face with few such sites can seem as reactive as one with many. Steps, grain boundaries, dirt, later reactions, the precursor's decomposition in the gas and the growth of nuclei are left out, so a ratio of first steps' rates isn't a film's selectivity. This method's transition states missed our check against measurements: r²SCAN+rVV10 put 18 of 19, mostly of small molecules on silicon and metals, lower against the gas than experiments do, and was off by 0.38 eV on average (76% of their mean size, or 3.7 decades in a rate at 250 °C), and rev-vdW-DF2 by 0.30 eV (59%). A second check judged r²SCAN+rVV10's mean errors by pass marks that we fixed beforehand. Its measurements are mostly of small molecules, and its desorptions mostly of weakly bound ones, near 200 K. The 55 free-energy barriers to desorption from metals were 22% off, mostly too high, which passes, but is no better than guessing one value for all (rev-vdW-DF2 was 30% off, mostly too low, and misses). Without Au and Ag r²SCAN+rVV10's error is 32%, which would miss. The 31 on bare oxides and graphite were 18% off, which passes (rev-vdW-DF2 was 29% off, and misses). The 20 prefactors of desorption were 1.5 decades off, mostly too high, which only just passes, but is no better than guessing one value for all. The 16 free-energy barriers to a first reaction on metals were 26% off, mostly too low, which misses (rev-vdW-DF2 was 26% off, mostly too low, and misses). The 14 free-energy barriers to a layer's decomposition on metals were 51% off, mostly too high, which misses, and is no better than guessing one value for all (rev-vdW-DF2 was 50% off, and misses). The worst was four times too high, in a perfect layer that left its fragments no free site, and 3 more layers gave no value. The 10 chances that a precursor reacts at a collision were 4.2 decades off, too high in 8, which misses, and is no better than guessing one value for all (rev-vdW-DF2 was 4.0 decades off, too high in 8, and misses). About half of those references are our estimates from the dose that saturates a face, whereas the calculation is for its best site. The 12 chances that H₂ or CH₄ reacts at a collision with a metal were 1.6 decades off, too high in 12, which passes (rev-vdW-DF2 was 1.0 decades off, too high in 10, and passes). The 43 full layers' densities were 27% off, which misses. On metals the outcome was right for 42 of 43 molecules that react on heating, and 18 of 27 that leave whole, which misses. Another 5 of its slowest cases hadn't ended. No rate was checked for a precursor of Mo, Ru or Hf, on a native oxide, or for any precursor on a layer. The SiO₂ slab isn't in its lowest form. The values here count from the slab as it was prepared, unless they say otherwise.", "definitions": "Energies are electronic ones, in eV, with no zero-point term. A binding energy, a top and a reaction energy count from the surface and the molecule apart, and are negative where they lie lower. A reaction's top is its highest saddle, or what stands in for one, and its products may lie higher still. Its barrier is that top above the whole molecule's bound state, as it's given. No barrier was searched between that state and the gas or a path's start, so the desorption barrier is taken as the binding's size. A reaction's values are those of the site where its path was followed, and its product may lie lower at another. A table of the fastest reaction's rates takes each method's own fastest at each temperature. But on a layer each reaction's way in from the gas was followed too, and gives the top where it's the harder step. A layer's loss counts from the intact layer, with any co-reactant apart. It's that of one of the better-held molecules, so a weaker one may go sooner, and the last ones later. A method that has no value for it is given r²SCAN+rVV10's in the fates. Those and the uptakes are a freshly dosed layer's, before any co-reactant. A star marks what is bound to the surface, and ·H a molecule or ligand that has taken up a hydrogen.", "rates": {"about": "Rates are by transition-state theory, from each named method's energies on r²SCAN+rVV10's structures, with a value for each temperature. The spread is the range of the methods' logarithms. rev-vdW-DF2 and optB88-vdW are close kin, so their agreement shows little. Gases are ideal, with their translation, rigid rotation, symmetry number and spin. Calculated vibrations are r²SCAN+rVV10's harmonic ones, of the whole molecule and of the surface's light atoms that it engages. A small imaginary one counts as real, and any under 50 cm⁻¹ is raised to that. Vibrations from the clean face are r²SCAN+rVV10's harmonic ones for the same sort of state without the inhibitor, so they leave out any entropy that crowding takes. Estimated vibrations come from a rule of ours, which turns a gas's rigid motions into soft vibrations and is fitted to calculated ones, so their prefactors are only typical ones. On 919 calculated states, most of them outside that fit, it misses the free energy's thermal part by 12% on average (about 13-fold in a rate at 280 °C), and by far more with bulky ligands, so it's shifted to match a like calculated state where there is one. Every site is taken to cover 0.2 nm², to match the calculated one, to ignore its neighbours and to trap each molecule that strikes it while it's empty. Desorption follows from that by detailed balance. “At once” marks a constant over kT/h, about 10¹³ s⁻¹, where this theory fails and no spread is given. A reaction's rate is how fast an unreacted site is converted for good, if that were its only reaction. A product can fall back until its by-product leaves, or until a further step uses it up, which is assumed to take a second. Only the time that a site spends unreacted is counted, so a rate can exceed that step's. A reaction with no barrier, whose product lies below the bound molecule, is taken straight from the gas, with no wait as that molecule, so its rate is an upper limit. A layer's group that leaves as a molecule counts as lost only once it's in the gas. An H atom that splits off an arriving molecule on a metal is assumed not to return. The rate includes the wait for a molecule, so it can't exceed the collisions, and methods that all reach that limit may still differ on the barrier. Tunnelling, other conformers and a weakly bound molecule's free gliding are left out, so the spread isn't the whole error. These are single steps on an ideal face, and not rates of growth.", "celsius": [250, 400, 550], "pressures_Pa": {"precursor": 10, "inhibitor": 100, "co-reactant": 100}}, "surfaces": {"Mo(110)": {"is": "bare Mo(110)", "work_function_eV": {"r²SCAN+rVV10": 4.74}}, "SiO₂": {"is": "amorphous SiO₂ with 4.1 OH per nm²", "note": "This is one patch of 1.5 nm² of one glass, whose sites differ from each other and from other patches'. It has strained small rings, and hollows about 5 Å deep.", "slab's_band_edges_from_the_vacuum_eV": {"r²SCAN+rVV10": {"highest_filled": -8.15, "lowest_empty": -1.93}, "HSE06-D3(BJ)": {"highest_filled": -9.09, "lowest_empty": -1.75}}}}, "precursor_on_the_clean_surfaces": {"Mo(110)": {"cell": "1.12 nm², 64 atoms before the gas, 3×3 k-points and 510 eV", "doubts": ["Some of these results are doubtful; see the notes after them."], "whole_molecule": {"held_by": "4 bonds between its Mo and the face's Mo and 8 bonds between its Cl and the face's Mo", "shortest_distances_Å": {"its Mo to the face's Mo": 2.58, "its Cl to the face's Mo": 2.41}, "its_most_stretched_bond": "Mo–Cl, by 16%", "bader_charge_of_the_bound_molecule_e": -1.8, "binding_energy_eV": {"r²SCAN+rVV10": -6.78, "rev-vdW-DF2": -6.31, "optB88-vdW": -6.23, "spread": "0.55 eV (8%)"}, "vibrations": "calculated", "desorption": {"log10_prefactor_per_second_at_400_C": 17.4, "log10_rate_constant_per_second": {"r²SCAN+rVV10": [-46.6, -32.3, -23.3], "rev-vdW-DF2": [-42.0, -28.8, -20.4], "optB88-vdW": [-41.3, -28.2, -19.9], "spread": [5.3, 4.1, 3.4]}}}, "fastest_reaction_by_r²SCAN+rVV10_at_400_C": {"equation": "MoCl₅ → MoCl₄* + Cl*", "doubts": ["Some of these results are doubtful; see the notes after them."], "sort": "scission of its Mo–Cl bond", "bader_charge_of_the_gas's_atoms_at_its_end_e": -2.19, "reaction_energy_eV": {"r²SCAN+rVV10": -7.56, "rev-vdW-DF2": -6.98, "optB88-vdW": -6.85, "spread": "0.71 eV (9%)"}, "vibrations": "calculated", "notes_on_the_results": {"doubts": ["No barrier was found on the path to its product, so its rate is an upper limit."]}}, "notes_on_the_results": {"doubts": ["The search for poses also met a reacted state (MoCl₅ → MoCl₃* + Cl* + Cl*) at about -7.7 eV in r²SCAN+rVV10, below the bound molecule and every product on the surface that is given. No path to it is given, so the molecule may be held more firmly than these values and rates suggest."]}}, "SiO₂": {"whole_molecule": {"held_by": "1 bond between its Mo and the face's O and 1 hydrogen bond between its Cl and the face's H", "shortest_distances_Å": {"its Mo to the face's O": 2.28, "its Cl to the face's H": 2.11}, "bader_charge_of_the_bound_molecule_e": -0.04, "binding_energy_eV": {"r²SCAN+rVV10": -1.08, "rev-vdW-DF2": -0.9, "optB88-vdW": -1.18, "HSE06-D3(BJ)": -1.15, "spread": "0.28 eV (26%)"}, "vibrations": "calculated", "desorption": {"log10_prefactor_per_second_at_400_C": 17.6, "log10_rate_constant_per_second": {"r²SCAN+rVV10": [8.3, 10.4, 11.7], "rev-vdW-DF2": [10.0, 11.7, 12.8], "optB88-vdW": [7.4, 9.7, 11.1], "HSE06-D3(BJ)": [7.6, 9.9, 11.3], "spread": [2.6, 2.0, 1.7]}}}, "fastest_reaction_by_r²SCAN+rVV10_at_400_C": {"equation": "O–H* + MoCl₅ → O–MoCl₄* + HCl", "doubts": ["Some of these results are doubtful; see the notes after them."], "sort": "exchange of its Cl with the face's O–H", "lengths_at_its_top_Å": {"O–H, parting": 1.83, "H–Cl, forming": 1.31, "Mo–O, forming": 1.96}, "reaction_energy_with_the_by_product_in_the_gas_eV": {"r²SCAN+rVV10": -0.2, "rev-vdW-DF2": -0.15, "optB88-vdW": -0.4, "HSE06-D3(BJ)": -0.35, "spread": "0.25 eV (125%)"}, "the_same_with_the_product_settled_to_a_lower_form_which_the_rates_do_not_use_eV": {"r²SCAN+rVV10": -0.67, "rev-vdW-DF2": -0.5, "optB88-vdW": -0.65, "HSE06-D3(BJ)": -0.72, "spread": "0.22 eV (33%)"}, "desorption_barrier_of_the_by_product_eV": {"r²SCAN+rVV10": 0.34, "rev-vdW-DF2": 0.31, "optB88-vdW": 0.4, "HSE06-D3(BJ)": 0.37, "spread": "0.09 eV (26%)"}, "vibrations": "calculated", "log10_prefactor_per_second_at_400_C": 13.3, "notes_on_the_results": {"doubts": ["Another proposed path, which might be lower, came to nothing in DFT."]}}, "other_reactions": [{"equation": "MoCl₅ → MoCl₄* + Cl*", "no_result": "DFT followed it, but its top, its product or its rate was unsound, so its values are left out. As calculated it wasn't clearly faster than those that are given, though it might be."}]}}, "inhibitor_on_the_clean_surfaces": {"Mo(110)": {"cell": "1.12 nm², 64 atoms before the gas, 3×3 k-points and 540 eV", "whole_molecule": {"held_by": "1 bond between its C and the face's Mo and 3 bonds between its O and the face's Mo", "shortest_distances_Å": {"its C to the face's Mo": 2.2, "its O to the face's Mo": 2.13}, "its_most_stretched_bond": "C–O, by 18%", "bader_charge_of_the_bound_molecule_e": -1.03, "binding_energy_eV": {"r²SCAN+rVV10": -1.94, "rev-vdW-DF2": -1.69, "optB88-vdW": -1.71, "spread": "0.25 eV (13%)"}, "vibrations": "calculated", "desorption": {"log10_prefactor_per_second_at_400_C": 17.8, "log10_rate_constant_per_second": {"r²SCAN+rVV10": [-0.1, 3.9, 6.4], "rev-vdW-DF2": [2.3, 5.8, 7.9], "optB88-vdW": [2.1, 5.6, 7.8], "spread": [2.4, 1.9, 1.5]}}}, "fastest_reaction_by_r²SCAN+rVV10_at_400_C": {"equation": "HCOOH → CHO₂* + H*, by C–H scission", "doubts": ["Some of these results are doubtful; see the notes after them."], "sort": "scission of one of its C–H bonds", "lengths_at_its_top_Å": {"C–H, parting": 1.41}, "bader_charge_of_the_gas's_atoms_at_its_end_e": -1.52, "reaction_energy_eV": {"r²SCAN+rVV10": -2.39, "rev-vdW-DF2": -2.09, "optB88-vdW": -2.03, "spread": "0.36 eV (15%)"}, "vibrations": "calculated", "log10_prefactor_per_second_at_400_C": 13.7, "notes_on_the_results": {"doubts": ["By r²SCAN+rVV10 at 400 °C its H could return within a second, so its rate holds only if that H is carried off."]}}, "other_reactions": [{"equation": "HCOOH → O₂CH* + H*, by O–H scission", "doubts": ["Some of these results are doubtful; see the notes after them."], "r²SCAN+rVV10": {"reaction_energy_eV": -3.2}, "notes_on_the_results": {"doubts": ["Its reaction energy is that of a lower form of the product, to which no way was calculated."]}}]}, "SiO₂": {"whole_molecule": {"held_by": "2 hydrogen bonds between its O and the face's H and 1 hydrogen bond between its H and the face's O", "shortest_distances_Å": {"its O to the face's H": 1.73, "its H to the face's O": 1.77}, "bader_charge_of_the_bound_molecule_e": 0.01, "binding_energy_eV": {"r²SCAN+rVV10": -0.91, "rev-vdW-DF2": -0.85, "optB88-vdW": -0.94, "HSE06-D3(BJ)": -0.9, "ωB97M-V": -0.86, "spread": "0.09 eV (10%)"}, "vibrations": "calculated", "desorption": {"log10_prefactor_per_second_at_400_C": 17.1, "log10_rate_constant_per_second": {"r²SCAN+rVV10": [9.5, 11.2, 12.3], "rev-vdW-DF2": [10.2, 11.8, 12.7], "optB88-vdW": [9.3, 11.1, 12.1], "HSE06-D3(BJ)": [9.7, 11.3, 12.4], "ωB97M-V": [10.0, 11.6, 12.6], "spread": [0.9, 0.7, 0.6]}}}, "fastest_reaction_by_r²SCAN+rVV10_at_400_C": {"equation": "OH* + HCOOH → O₂CH* + H₂O", "doubts": ["Some of these results are doubtful; see the notes after them."], "sort": "condensation of its O–H with the face's O–H group", "lengths_at_its_top_Å": {"O–H, parting": 2.95, "Si–O, parting": 2.04, "H–O, forming": 0.96, "Si–O, forming": 1.71}, "reaction_energy_with_the_by_product_in_the_gas_eV": {"r²SCAN+rVV10": 0.1, "rev-vdW-DF2": 0.12, "optB88-vdW": 0.08, "HSE06-D3(BJ)": 0.09, "ωB97M-V": 0.07, "spread": "0.05 eV (50%)"}, "the_same_with_the_product_settled_to_a_lower_form_which_the_rates_do_not_use_eV": {"r²SCAN+rVV10": -0.04, "rev-vdW-DF2": -0.03, "optB88-vdW": -0.08, "HSE06-D3(BJ)": -0.06, "ωB97M-V": -0.05, "spread": "0.05 eV"}, "desorption_barrier_of_the_by_product_eV": {"r²SCAN+rVV10": 0.57, "rev-vdW-DF2": 0.52, "optB88-vdW": 0.57, "HSE06-D3(BJ)": 0.54, "ωB97M-V": 0.49, "spread": "0.08 eV (14%)"}, "vibrations": "calculated and estimated", "log10_prefactor_per_second_at_400_C": 12.0, "notes_on_the_results": {"doubts": ["A stretch of its way has no located saddle, and a higher one may lie there.", "Its top has no imaginary vibration among the atoms that were moved, so it's very flat, or needs more of the face to move."]}}, "other_reactions": [{"equation": "HCOOH → O₂CH* + H*, by O–H scission, opening one of the face's Si–O bonds", "doubts": ["Some of these results are doubtful; see the notes after them."], "r²SCAN+rVV10": {"reaction_energy_eV": -1.07}, "notes_on_the_results": {"doubts": ["At 400 °C its product mostly falls back.", "A path with a saddle 0.11 eV lower was passed over, for its poorer product or its other stages.", "Its reaction energy is that of a lower form of the product, to which no way was calculated."]}}]}}, "inhibitor_layers": {"Mo(110)": {"form": "a layer of CHO₂ from HCOOH, held by O–Mo bonds (HCOOH → CHO₂* + ½ H₂)", "molecules_in_the_cell": 11, "molecules_per_nm2": 7.2, "height_Å": 3.8, "bonds_to_the_face": {"O–Mo": {"for_each_molecule": 2.0, "mean_Å": 2.1}}, "share_of_the_face_hidden_from_above": 0.95, "widest_opening_from_above_Å": 0.6, "widest_opening_with_one_missing_Å": 2.1, "energy_of_adding_the_first_eV": {"r²SCAN+rVV10": -2.39, "rev-vdW-DF2": -2.19, "optB88-vdW": -2.2, "spread": "0.20 eV (8%)"}, "loss_by_heat": {"equation": "CHO₂* → H* + CO₂", "doubts": ["Some of these results are doubtful; see the notes after them."], "reaction_energy_with_the_by_product_in_the_gas_eV": {"r²SCAN+rVV10": 2.0, "rev-vdW-DF2": 1.82, "optB88-vdW": 1.93, "spread": "0.18 eV (9%)"}, "vibrations": "calculated", "log10_rate_per_molecule_per_second": {"r²SCAN+rVV10": [-0.8, 2.8, 4.9], "rev-vdW-DF2": [0.6, 3.6, 5.5], "optB88-vdW": [-0.4, 2.9, 4.9], "spread": [1.4, 0.8, 0.6]}, "notes_on_the_results": {"doubts": ["A stretch of its way has no located saddle, and a higher one may lie there."]}}, "loss_by_H₂": {"equation": "CHO₂* + H₂ → HCOOH + H*", "doubts": ["Some of these results are doubtful; see the notes after them."], "reaction_energy_with_the_by_product_in_the_gas_eV": {"r²SCAN+rVV10": 1.76, "rev-vdW-DF2": 1.64, "optB88-vdW": 1.8, "spread": "0.16 eV (9%)"}, "vibrations": "calculated", "log10_rate_per_molecule_per_second": {"r²SCAN+rVV10": [-10.0, -6.8, -4.8], "rev-vdW-DF2": [-10.7, -7.4, -5.2], "optB88-vdW": [-10.8, -7.4, -5.3], "spread": [0.8, 0.6, 0.5]}, "notes_on_the_results": {"doubts": ["Its saddle is very loose, or another motion's."]}}}, "SiO₂": {"form": "a layer of CHO₂ from HCOOH, held by O–Si bonds, in place of some of the face's OH (HCOOH + OH* → CHO₂* + H₂O)", "molecules_in_the_cell": 6, "molecules_per_nm2": 4.1, "height_Å": 1.2, "bonds_to_the_face": {"O–Si": {"for_each_molecule": 1.0, "mean_Å": 1.65}}, "share_of_the_face_hidden_from_above": 0.53, "widest_opening_from_above_Å": 4.7, "widest_opening_with_one_missing_Å": 4.8, "energy_of_adding_the_first_eV": {"r²SCAN+rVV10": -0.04, "rev-vdW-DF2": -0.04, "optB88-vdW": -0.08, "HSE06-D3(BJ)": -0.06, "ωB97M-V": -0.05, "spread": "0.04 eV"}, "loss_by_H₂": {"equation": "CHO₂* + H₂ → HCOOH + H*", "doubts": ["Some of these results are doubtful; see the notes after them."], "reaction_energy_with_the_by_product_in_the_gas_eV": {"r²SCAN+rVV10": 0.97, "rev-vdW-DF2": 0.84, "optB88-vdW": 0.99, "HSE06-D3(BJ)": 0.83, "ωB97M-V": 0.93, "spread": "0.16 eV (16%)"}, "vibrations": "calculated", "log10_rate_per_molecule_per_second": {"r²SCAN+rVV10": [-7.6, -5.3, -3.8], "rev-vdW-DF2": [-8.2, -5.8, -4.2], "optB88-vdW": [-9.0, -6.4, -4.7], "HSE06-D3(BJ)": [-8.3, -5.9, -4.3], "ωB97M-V": [-9.5, -6.8, -5.1], "spread": [1.9, 1.5, 1.3]}, "notes_on_the_results": {"doubts": ["The layer is crowded, in that its weakest molecule gains 0.6 eV less than a lone one in r²SCAN+rVV10. Any one molecule's loss can relieve that, so a fast loss may only thin the layer."]}}, "notes_on_the_results": {"doubts": ["At 200 °C, with the inhibitor at 100 Pa and what it gives off at 0.1 Pa, this layer's free energy is about 0.8 eV a cell above that of a layer of 2 molecules, by r²SCAN+rVV10 and a lone molecule's thermal terms. So it would fill only with more of the inhibitor, or less of that gas."]}}}, "precursor_on_a_full_layer": {"Mo(110)": {"note": "These take the layer as given, though r²SCAN+rVV10 doesn't show it to stay at 400 or 550 °C.", "cell": "1.54 nm², with 132 atoms in the slab and its layer, 2×2 k-points and a cutoff of 540 eV", "doubts": ["Some of these results are doubtful; see the notes after them."], "whole_molecule": {"held_by": "the charge that it has traded with the surface, with no bond or hydrogen bond, going by distances", "shortest_distances_Å": {"its Cl to an inhibitor's H": 2.62}, "height_of_its_Mo_above_the_undisturbed_layer's_highest_heavy_atom_Å": 3.3, "bader_charge_of_the_bound_molecule_e": -0.79, "binding_energy_eV": {"r²SCAN+rVV10": -1.79, "rev-vdW-DF2": -1.4, "optB88-vdW": -1.62, "spread": "0.39 eV (22%)"}, "vibrations": "estimated", "desorption": {"log10_prefactor_per_second_at_400_C": 16.8, "log10_rate_constant_per_second": {"r²SCAN+rVV10": [1.0, 4.5, 6.8], "rev-vdW-DF2": [4.7, 7.5, 9.2], "optB88-vdW": [2.6, 5.8, 7.8], "spread": [3.7, 3.0, 2.4]}}}, "note_on_the_rates": "They take the molecule to wait as the bound ion, whose coverage isn't known. An empty site's rate, which is an upper limit, has a log10 of -6.2 at 400 °C in r²SCAN+rVV10.", "other_reactions": [{"equation": "MoCl₅ → MoCl₄* + Cl*", "doubts": ["Some of these results are doubtful; see the notes after them."], "notes_on_the_results": {"doubts": ["At 400 °C its product mostly falls back.", "The search moved inhibitors by up to 2.1 Å across the face, and the energies include that. No barrier to those moves was calculated, so the layer may block more than this shows."]}}], "notes_on_the_results": {"doubts": ["The bound precursor is partly or wholly an ion, with no bond to the face or the layer. Such ions repel, so this binding holds only for about one to a cell, and doesn't show that they would fill the sites. No hybrid checked that transfer of charge, which semilocal functionals tend to overstate."]}}, "SiO₂": {"not_searched": ["The layer leaves no site for exchange of its Cl with the face's O–H.", "The clean face's reaction MoCl₅ → MoCl₄* + Cl* wasn't searched here."], "whole_molecule": {"held_by": "bonding of its Mo to an inhibitor's O", "shortest_distances_Å": {"its Mo to an inhibitor's O": 2.26}, "height_of_its_Mo_above_the_undisturbed_layer's_highest_heavy_atom_Å": 1.3, "bader_charge_of_the_bound_molecule_e": -0.05, "binding_energy_eV": {"r²SCAN+rVV10": -0.96, "rev-vdW-DF2": -0.81, "optB88-vdW": -1.03, "HSE06-D3(BJ)": -0.96, "spread": "0.22 eV (23%)"}, "vibrations": "estimated", "desorption": {"log10_prefactor_per_second_at_400_C": 17.6, "log10_rate_constant_per_second": {"r²SCAN+rVV10": [8.9, 10.9, 12.1], "rev-vdW-DF2": [10.3, 12.0, 13.0], "optB88-vdW": [8.2, 10.3, 11.6], "HSE06-D3(BJ)": [8.9, 10.8, 12.0], "spread": [2.1, 1.7, 1.4]}}}, "fastest_reaction_by_r²SCAN+rVV10_at_400_C": {"equation": "[CHO₂]* + MoCl₅ → Cl* + [CHO₂]MoCl₄, where the inhibitor's group is in square brackets", "doubts": ["Some of these results are doubtful; see the notes after them."], "sort": "an attack at the O that anchors the inhibitor, with a ligand going to the face's Si", "lengths_at_its_top_Å": {"Mo–Cl, parting": 3.0, "O–Si, parting": 1.82, "Mo–O, forming": 2.71, "Cl–Si, forming": 2.24}, "reaction_energy_with_the_by_product_in_the_gas_eV": {"r²SCAN+rVV10": 0.06, "rev-vdW-DF2": 0.07, "optB88-vdW": 0.09, "HSE06-D3(BJ)": 0.18, "spread": "0.12 eV"}, "desorption_barrier_of_the_by_product_eV": {"r²SCAN+rVV10": 0.57, "rev-vdW-DF2": 0.38, "optB88-vdW": 0.7, "HSE06-D3(BJ)": 0.66, "spread": "0.32 eV (56%)"}, "vibrations": "estimated", "log10_prefactor_per_second_at_400_C": 13.2, "notes_on_the_results": {"doubts": ["Its saddle wasn't followed down to the reactants and the products.", "Its saddle is so flat that the precursor's and the reacting atoms' vibrations show no unstable mode, so it may be only a shoulder."]}}}}, "precursor_on_a_layer_with_one_molecule_missing": {"Mo(110)": {"note": "These take the layer as given, though r²SCAN+rVV10 doesn't show it to stay at 400 or 550 °C.", "cell": "1.54 nm², with 128 atoms in the slab and its layer, 2×2 k-points and a cutoff of 540 eV", "not_searched": ["No further reaction was searched, since in the learned potential the precursor reacts freely with the face itself."], "whole_molecule": {"held_by": "bonding of its Cl to the face's Mo", "shortest_distances_Å": {"its Cl to the face's Mo": 2.4}, "height_of_its_Mo_above_the_undisturbed_layer's_highest_heavy_atom_Å": 1.4, "bader_charge_of_the_bound_molecule_e": -1.1, "binding_energy_eV": {"r²SCAN+rVV10": -2.79, "rev-vdW-DF2": -2.1, "optB88-vdW": -2.27, "spread": "0.69 eV (25%)"}, "vibrations": "estimated", "desorption": {"log10_prefactor_per_second_at_400_C": 18.1, "log10_rate_constant_per_second": {"r²SCAN+rVV10": [-7.5, -1.8, 1.8], "rev-vdW-DF2": [-0.8, 3.4, 6.1], "optB88-vdW": [-2.5, 2.1, 5.0], "spread": [6.7, 5.2, 4.3]}}}, "fastest_reaction_by_r²SCAN+rVV10_at_400_C": {"equation": "MoCl₅ → its products* (Mo–Cl parted)", "doubts": ["Some of these results are doubtful; see the notes after them."], "sort": "the reaction of a pose as DFT relaxed it", "vibrations": "estimated", "notes_on_the_results": {"doubts": ["No barrier was found on the path to its product. By r²SCAN+rVV10 at 400 °C its product mostly falls back, so its rate rests on the assumed further step, and would be higher if that is quicker.", "That nothing hinders its way from the gas is the learned potential's finding alone.", "Its product has a MoCl₄ with no bond to the face or the layer. Whether that would stay wasn't calculated."]}}}, "SiO₂": {"not_searched": ["The clean face's reaction MoCl₅ → MoCl₄* + Cl* wasn't searched here."], "whole_molecule": {"held_by": "bonding of its Mo to an inhibitor's O", "shortest_distances_Å": {"its Mo to an inhibitor's O": 2.29}, "height_of_its_Mo_above_the_undisturbed_layer's_highest_heavy_atom_Å": -0.5, "bader_charge_of_the_bound_molecule_e": -0.05, "binding_energy_eV": {"r²SCAN+rVV10": -0.98, "rev-vdW-DF2": -0.8, "optB88-vdW": -1.06, "HSE06-D3(BJ)": -1.01, "spread": "0.26 eV (27%)"}, "vibrations": "estimated", "desorption": {"log10_prefactor_per_second_at_400_C": 18.1, "log10_rate_constant_per_second": {"r²SCAN+rVV10": [8.7, 10.8, 12.1], "rev-vdW-DF2": [10.4, 12.1, 13.2], "optB88-vdW": [8.0, 10.2, 11.6], "HSE06-D3(BJ)": [8.4, 10.6, 11.9], "spread": [2.4, 1.9, 1.6]}}}, "other_reactions": [{"equation": "O–H* + MoCl₅ → O–MoCl₄* + HCl", "r²SCAN+rVV10": {"reaction_energy_with_the_by_product_in_the_gas_eV": 0.11}}]}}, "comparison": {"about": "These are calculated steps on ideal slabs, and no forecast of whether or where a film grows, even where the methods agree. A rule that we built on such steps called 22 of 50 published cases of selective deposition rightly (44%), where always saying “no selectivity” gets 25. What follows comes from the same states as the rates above. The precursor's uptake is how often an empty site gains it for at least a second. Where the bound molecule stays that long, every collision is assumed to count, less any that a calculated saddle before that state turns back. Otherwise it's the collisions times the chance of its likeliest reaction that leaves its central atom there. It has a range where a product can fall back or carry that atom off, or where the whole molecule, if it ignored its neighbours, would fill most sites but leaves within a second, as the further step that uses that state up takes a second or no time. Where r²SCAN+rVV10 has a by-product leave within that second, its calculated exit is the further step, and gives no range. By our own criterion the inhibitor stays where a lone molecule takes the layer's form within 100 s at 100 Pa, and then can't return to the gas within a second. A form that loses an H to a metal, or an acidic one to a bare metallic nitride's N or a metal's adsorbed O (whose hop to the metal is assumed), stays instead unless it's over 0.2 eV uphill in free energy, with that H adsorbed or gone as H₂ at 0.1 Pa, and always where we lack the H's energy. The layer is then taken to be complete, unless heat removes one of its molecules, or takes one over the top of a scission on a metal (other than a β hydrogen's), within a second, which may only thin it, and the precursor then has no rate. Nor has it where a form that wouldn't last crosses such a top, or loses one of two fragments other than H, sooner than it returns to the gas. Otherwise, where no form stays the surface is taken to be clean, though a few molecules may still break there, and where only another form does, whose layer wasn't calculated, the precursor has no rate. A layer is full by our own cut-off on what a further molecule gains, and a missing molecule's site is as it was before the inhibitor came. Further bonds, cross-links and reactions of a molecule's leftover ligands are left out, and only a few sorts of loss were searched. A form that has given off a by-product is assumed not to return, though on a hydroxylated oxide it might, by taking a neighbouring OH's proton.", "the_inhibitor's_fate": {"Mo(110)": {"r²SCAN+rVV10": ["stays", "thins or decomposes", "thins or decomposes"], "rev-vdW-DF2": ["thins or decomposes", "thins or decomposes", "thins or decomposes"], "optB88-vdW": ["stays", "thins or decomposes", "thins or decomposes"]}, "SiO₂": {"note": "These leave out its decomposition, which has no calculated rate.", "r²SCAN+rVV10": ["stays but may not fill its layer", "stays but may not fill its layer", "stays but may not fill its layer"], "rev-vdW-DF2": ["stays but may not fill its layer", "stays but may not fill its layer", "stays but may not fill its layer"], "optB88-vdW": ["stays but may not fill its layer", "stays but may not fill its layer", "stays"], "HSE06-D3(BJ)": ["stays but may not fill its layer", "stays but may not fill its layer", "stays but may not fill its layer"], "ωB97M-V": ["stays but may not fill its layer", "stays but may not fill its layer", "stays but may not fill its layer"]}}, "log10_of_the_precursor's_uptake_on_Mo(110)_over_that_on_SiO₂": {"without the inhibitor": {"r²SCAN+rVV10": [1.0, 1.8, 2.2], "rev-vdW-DF2": [2.0, 2.5, 2.8], "optB88-vdW": [0.0, 0.4, 1.0], "spread": [2.0, 2.1, 1.8]}}, "at_400_C": {"the inhibitor": "By r²SCAN+rVV10, on Mo(110) the inhibitor thins or decomposes, and on SiO₂ it stays but may not fill its layer. On Mo(110) heat removes a better-held molecule of the layer in very roughly 10^-3 s (CHO₂* → H* + CO₂, +2.0 eV). What that leaves can differ from the calculated gap. On SiO₂ the full layer's free energy is about 0.5 eV a cell above that of 2 of its 6 molecules, with its by-product at 0.1 Pa, so it may not fill. On SiO₂ no rate is given for the layer's loss by heat.", "without the inhibitor": "By r²SCAN+rVV10, on Mo(110) the precursor binds by 6.8 eV and stays, and is assumed to be taken up at every collision, which is an upper limit, as any barrier on its way in is left out. On SiO₂ the precursor is taken up by reacting (O–H* + MoCl₅ → O–MoCl₄* + HCl), at about 10^2 s⁻¹. On SiO₂ that reaction may have an easier way than the one that is given, so the rate may be too low. Its calculated uptake is at least tenfold faster on Mo(110) by r²SCAN+rVV10 and rev-vdW-DF2, but within tenfold on the two by optB88-vdW. It's over 1 s⁻¹ on both by all 3 methods."}}, "run_times": {"about": "Measured hours of all the calculations that this pair draws on, most of which other records share. A card is a GPU.", "programs": ["dft", "dft", "PET-MAD-S 1.6.0", "simple-dftd3 1.7"], "r²SCAN+rVV10": {"core_hours": 1897.68}, "rev-vdW-DF2": {"core_hours": 247.63}, "optB88-vdW": {"core_hours": 257.06}, "HSE06-D3(BJ)": {"core_hours": 55.33, "card_hours": 0.13}, "ωB97M-V": {"core_hours": 52.05, "card_hours": 0.11}, "searches, and other runs": {"core_hours": 484.6, "card_hours": 0.3}}}